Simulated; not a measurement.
{"formula": "CaMgO2", "space_group": "Pnma", "property": "refractive index and optical absorption", "method": {"name": "r²SCAN by independent particles, moved to HSE06's gap, without excitons, local fields, phonons or spin–orbit coupling", "program": "dft", "known_error": "In our tests on 54 crystals with direct gaps over 1.2 eV, it missed the refractive index measured below the gap by 3% on average, while Abbe numbers were about a quarter too high, and absorption near the edge was often only half the measured."}, "notes": ["The onsets rest on HSE06's gap, which is too narrow in such oxides, and leave out excitons, which lower a real edge and so take back some of that error: little of it in MgO, and more than all of it in cubic Li₂O.", "The remaining notes are on the crystal's structure and ground state.", "The gap in r²SCAN is typically 20 to 30% too narrow, by our tests."], "values": {"refractive_index_at_long_wavelengths": 1.79, "electronic_permittivity": 3.2, "refractive_index_at_589_nm": 1.82, "refractive_index_at_589_nm_by_polarisation": {"along a": 1.81, "along b": 1.83, "along c": 1.8}, "birefringence_at_long_wavelengths": 0.031, "birefringence_at_589_nm": 0.033, "abbe_number": 45, "onset_of_direct_absorption_at_1_per_μm_eV": 5.6, "onset_above_band_gap_eV": 0.63, "onset_of_direct_absorption_at_10_per_μm_eV": 6.31, "direct_absorption_at_589_nm_per_μm": 0, "efficiency_of_an_ideal_solar_cell_0.5_μm_thick_by_direct_absorption_percent": 0.0}, "structure": {"cell": {"a": 5.503, "b": 3.222, "c": 10.611}, "sites": [["Ca", "4c", 0.095, 0.25, 0.1413], ["Mg", "4c", 0.4057, 0.25, 0.8918], ["O", "4c", 0.1436, 0.25, 0.7526], ["O", "4c", 0.223, 0.25, 0.4856]], "relaxed_in": "r²SCAN", "starting_structure": "a calculated one from the Open Quantum Materials Database"}, "ground_state": {"method": "r²SCAN", "program": "dft", "energy_above_hull_meV_per_atom": 102, "magnetic_order": "none"}, "notes_on_the_results": {"notes": ["Every transition is moved up by 0.90 eV, which makes the least direct gap 4.98 eV, as in HSE06. That is also its band gap.", "The transition across r²SCAN's least direct gap, at Γ, is weak: its Kane energy 2|p|²/m is 0.65 eV, as a mean over polarisations (2.0 along a, 0.00 along b and 0.00 along c). The first transition at that point whose mean Kane energy is 1 eV or more lies 0.61 eV higher.", "Direct absorption that is under 1 per μm, but can still matter in a thick piece, begins at the least direct gap of 4.98 eV.", "Some polarisation reaches 1 per μm at 5.04 eV, and at 5.90 eV all of them do, a spread of 0.85 eV. By axis, it is first reached at 5.04 eV along a, 5.90 eV along b and 5.59 eV along c. In between, the strongest absorption falls back to 1.6 per μm, at 5.61 eV.", "Up to 12 eV, the mean ε₂, smoothed, has peaks of 3.7 at 8.5 eV and 4.9 at 10.1 eV."]}, "run_times": {"this_property": ["HSE06 single point with band energies (16 atoms, 30 k-points, bands at 3 k-points): 14 s on 16 vCPUs (AMD EPYC).", "r²SCAN single point with independent-particle optics, 2 runs (16 atoms, 135 k-points): 17 s (1 k-point for the optics, 47 empty bands) and 4.1 min (64 empty bands) on 4 vCPUs (AMD EPYC).", "Together these used 21 vCPU-minutes."]}}